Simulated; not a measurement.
{"formula": "MgSnO3", "space_group": "R-3", "property": "band gap under pressure", "method": {"name": "r²SCAN, from cells of slightly less and more volume with the shape and atoms relaxed, at 0 K", "program": "dft", "known_error": "In our tests of r²SCAN on nine mostly stiff crystals without moments, the gap's dE/d ln V was on average 1.0 eV from the measured one and its dE/dP 7 meV per GPa, though a soft crystal's error per GPa can be many times that."}, "notes": ["The slopes leave out spin–orbit coupling, which can change them.", "The remaining notes are on the crystal's structure and ground state.", "The gap in r²SCAN is typically 20 to 30% too narrow, by our tests."], "values": {"gap_slope_with_pressure_meV_per_GPa": 38.8, "gap_slope_with_log_volume_eV": -6.14, "least_direct_gap_slope_with_log_volume_eV": -5.59, "hydrostatic_bulk_modulus_GPa": 158}, "structure": {"cell": {"a": 5.265, "c": 14.102}, "sites": [["Mg", "6c", 0, 0, 0.1435], ["Sn", "6c", 0, 0, 0.3523], ["O", "18f", 0.0056, 0.3031, 0.2512]], "relaxed_in": "r²SCAN", "starting_structure": "a calculated one from the Materials Project"}, "ground_state": {"method": "r²SCAN", "program": "dft", "energy_above_hull_meV_per_atom": 9, "band_gap_eV": 3.53, "band_gap_with_spin_orbit_eV": 3.54, "magnetic_order": "none"}, "notes_on_the_results": {"notes": ["With 2% less and more volume (steps of 0.02 in ln V), and the shape and atoms relaxed, the pressure changes by +3.30 and −3.03 GPa, which is a bulk modulus of 158 GPa. Each 1% of volume changes a by 0.28% and c by 0.45%.", "The r²SCAN gap changes by +123 meV when squeezed and by −123 meV when stretched, so dE/d ln V is −6.14 eV and dE/dP is 38.8 meV per GPa.", "The least direct gap changes by +111 meV when squeezed and by −112 meV when stretched, so its dE/d ln V is −5.59 eV and its dE/dP is 35.3 meV per GPa."]}, "run_times": {"this_property": ["r²SCAN relaxation in a fixed cell, 5 runs (10 atoms, 7×7×7 k-mesh): from 6 s (1 step) to 10 s (5 steps) on 16 vCPUs (AMD EPYC), summing to 40 s.", "r²SCAN single point with band energies, 3 runs (10 atoms, 98 k-points, bands at 52 k-points): 7 to 9 s each on 4 vCPUs (AMD EPYC), summing to 24 s.", "Together these used 12 vCPU-minutes."]}}